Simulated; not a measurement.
{"formula": "Ba3In2Ga3", "space_group": "P6_3/mmc", "property": "optical response and colour of a metal", "method": {"name": "r²SCAN", "program": "dft", "known_error": "In our tests on 21 metals, its reflectance near 633 nm missed the measured one by 4 percentage points in the median, but by 19 to 28 in copper, TiN and AuAl₂, and in an earlier test by 38 in VN."}, "notes": ["The spectrum is that of independent particles, without local fields or spin–orbit coupling. The free electrons' damping isn't calculated, but taken as 0.1 eV. The transitions between bands are smeared by 0.1 eV, and their lifetimes, which would smooth peaks and dips, are left out.", "A reflectance is a flat surface's at normal incidence, and the colour is that of its mirror reflection in daylight. They and ε are means over polarisations. The film is free-standing and has that mean ε, and the sunlight is AM1.5G. The sphere is far smaller than the wavelength, and a value for a range is a mean over photon energy.", "The lowest plasmon is taken as the first energy at which ε₁ rises through zero with an ε₂ under 2, or under 5 if that zero is sharp. The strongest peak of energy loss can lie far higher. Over 8 eV ε₁ often grazes zero, so the plasmon can be many eV wide, and another zero could have counted. Its energy hasn't been tested against measurement."], "structure": {"cell": {"a": 6.373, "c": 13.906}, "sites": [["Ba", "2a", 0, 0, 0], ["Ba", "4f", "1/3", "2/3", 0.1251], ["In", "4f", "1/3", "2/3", 0.6261], ["Ga", "6h", 0.8673, 0.7346, 0.25]], "relaxed_in": "r²SCAN", "starting_structure": "a calculated one, made by putting other elements into a structure from the Materials Project or the Crystallography Open Database and relaxing it with the learned potential PET-OMat"}, "values": {"unscreened_plasma_energy_of_free_electrons_eV": 2.28, "least_unscreened_plasma_energy_over_polarisations_eV": 1.82, "polarisation_of_plasmon_and_onset": "along c", "lowest_plasmon_eV": 10.23, "interband_onset_eV": null, "reflectance_percent": {"450 nm": 53, "550 nm": 56, "633 nm": 51, "650 nm": 51}, "permittivity_at_633_nm": {"ε1": 5.8, "ε2": 21}, "interband_ε2": {"0.5 eV": 30, "0.75 eV": 19, "1 eV": 20, "1.25 eV": 28, "1.5 eV": 22, "2 eV": 21, "3 eV": 15, "5 eV": 3.9}, "colour_CIELAB": {"L*": 79, "a*": -4, "b*": 1, "C*": 4}, "sunlight_absorbed_by_an_opaque_piece_percent": 47, "daylight_through_a_10_nm_film_percent": 20, "width_of_hyperbolic_range_eV": 0.0, "absorption_of_a_small_sphere_in_water_um2_per_um3": {"400 to 700 nm": 14, "700 to 1350 nm": 4.6}, "mean_interband_ε2_from_800_to_2500_nm": 23}, "ground_state": {"method": "r²SCAN", "program": "dft", "energy_above_hull_meV_per_atom": 50, "magnetic_order": "none"}, "notes_on_the_results": {"notes": ["The free electrons' plasma energy is 2.28 eV (1.8 across c and 3.0 along c). The plasmon is given for light polarised along c, where the crystal conducts best. That polarisation's ε₁ first rises through zero at 0.66 eV, but with an ε₂ of 12 that is too damped to count as a plasmon. The lowest zero that is sharp, or has little loss, is the plasmon at 10.23 eV.", "Up to 8 eV, the mean ε₂ of the transitions between bands has a local peak of 28 at 1.2 eV. For light polarised along c, the ε₂ of the transitions between bands is already over 1 at 0.3 eV, the lowest energy that is looked at, so no onset is given. A clear window, in which it stays under 1 just above the plasmon, is looked for only where the plasmon lies under 5 eV.", "At 633 nm, depending on the polarisation, it reflects 54% across c and 46% along c, a contrast of 8 points.", "The absorption of a small sphere of it in water has no strong, clear peak between 0.5 and 5 eV, but rises to 131 μm² per μm³ by 5 eV. The sphere's plasmon needs ε₁ near −3.5 and a small ε₂.", "From 2.24 eV to 3.30 eV, ε₁ is negative for one polarisation and positive for another, and that is the widest of several such stretches. But to count as hyperbolic it has to be larger in size than ε₂ in both, and no such range is 0.05 eV wide. Within that stretch it comes nearest at 2.72 eV, where ε is −4.4 + 16i across c and 3.1 + 15i along c."]}, "run_times": {"this_property": ["r²SCAN single point with independent-particle optics (16 atoms, 196 k-points, 260 bands, k·p interpolation between the k-points): 3.5 min on 4 vCPUs (AMD EPYC)."]}}